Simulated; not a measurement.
{"formula": "BaI2", "space_group": "Pnma", "property": "band gap", "method": {"name": "HSE06, without phonons or spin–orbit coupling, but for the values that name the coupling", "program": "dft"}, "notes": ["The change that spin–orbit coupling makes to the gap is from HSE06 made self-consistent with it."], "values": {"band_gap_eV": 4.19, "gap_type": "direct", "valence_top_at": "Γ", "conduction_bottom_at": "Γ", "least_direct_gap_eV": 4.19, "band_gap_with_spin_orbit_eV": 3.84, "least_direct_gap_with_spin_orbit_eV": 3.84}, "structure": {"cell": {"a": 8.886, "b": 5.272, "c": 10.692}, "sites": [["Ba", "4c", 0.2493, 0.25, 0.1213], ["I", "4c", 0.027, 0.25, 0.8316], ["I", "4c", 0.1439, 0.25, 0.431]], "relaxed_in": "r²SCAN+rVV10", "starting_structure": "a measured one from the Crystallography Open Database"}, "ground_state": {"method": "r²SCAN+rVV10", "program": "dft", "energy_above_hull_meV_per_atom": 0, "band_gap_eV": 3.66, "band_gap_with_spin_orbit_eV": 3.34, "magnetic_order": "none"}, "notes_on_the_results": {"on_the_method": {"known_error": "In our tests on ten ionic halides to which it gave 4 to 6 eV, HSE06 was 1.1 to 2.6 eV narrower than the measured band gap."}}, "run_times": {"this_property": ["HSE06 single point with band energies (12 atoms, 18 k-points, bands at 7 k-points): 21 s on 16 vCPUs (AMD EPYC).", "HSE06 single point (12 atoms, 8 k-points): 12 s on 16 vCPUs (AMD EPYC).", "HSE06+SOC single point (12 atoms, 8 k-points): 67 s on 16 vCPUs (AMD EPYC).", "Together these used 27 vCPU-minutes."]}}